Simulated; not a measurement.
{"formula": "MnNiSb", "space_group": "F-43m", "property": "sound speeds, the Debye temperature, and rough estimates of the thermal conductivity", "method": {"name": "Christoffel's equation for sound, starting from the crystal as relaxed in PBEsol", "program": "dft", "run_in": "PBEsol", "by_quantity": ["Debye temperature, longitudinal speed of sound, transverse speed of sound: PBEsol, from the elastic constants"], "in_general": "The elastic constants, from strained cells in the ground state's own method, give the speeds and the Debye temperature. Cahill's model gives the conductivity of a glass, and Slack's formula a rough one for the crystal, with no scattering calculated and the anharmonicity guessed from Poisson's ratio. In our test on 51 measured crystals, with r²SCAN's elastic constants, Slack's was typically off by a factor of 2.6, either way. The ground state's own program gives the stresses. Our own scripts fit the elastic constants to them, and apply the published formulas."}, "structure": {"cell": {"a": 5.817}, "sites": [["Mn", "4a", 0, 0, 0], ["Ni", "4c", 0.25, 0.25, 0.25], ["Sb", "4b", 0.5, 0.5, 0.5]], "relaxed_in": "PBEsol", "starting_structure": "a measured one from the Crystallography Open Database"}, "values": {"longitudinal_sound_speed_of_a_polycrystal_in_km/s": 5.06, "shear_sound_speed_of_a_polycrystal_in_km/s": 2.64, "Debye_mean_of_the_sound_speeds_in_km/s": 2.95, "highest_sound_speed_in_any_direction_in_km/s": 5.14, "lowest_sound_speed_in_any_direction_in_km/s": 2.47, "acoustic_impedance_of_a_polycrystal_in_MRayl": 40.2, "Debye_temperature_from_the_elastic_constants_in_K": 346, "least_lattice_thermal_conductivity_at_300_K_by_Cahill's_model_in_W/(m_K)": 0.81, "lattice_thermal_conductivity_at_300_K_by_Slack's_formula_in_W/(m_K)": null}, "notes_on_the_results": {"notes": ["Sound, from the elastic constants by the DFT code's PBEsol: in a polycrystal 5.06 km/s lengthwise and 2.64 in shear, from a bulk modulus of 129 GPa, a shear modulus of 55.4 GPa and a density of 7.94 g/cm³. Its acoustic impedance is 40.2 MRayl.", "The three waves' speeds in km/s are 4.94, 2.76 and 2.76 along a. Over all directions they range from 2.47 to 5.14.", "Debye temperature: 346 K, from a mean speed of 2.95 km/s, which is over the single crystal's directions and weights the slowest waves most.", "Cahill's model gives 0.81 W/(m K) at 300 K for the conductivity that its lattice would have as a glass, which is roughly the least that it could have.", "In PBEsol it is a metal, whose electrons carry and scatter heat, so Slack's estimate is left out."]}, "run_times": {"this_calculation": ["PBEsol relaxation in a fixed cell for the elastic constants, 2 runs (3 atoms, 18×18×18 k-mesh, spin-polarised): 62 s (3 steps) and 79 s (4 steps) on 16 vCPUs (AMD EPYC).", "PBEsol relaxation in a fixed cell for the elastic constants (3 atoms, 18×18×18 k-mesh, spin-polarised, 1 step): 17 s on 4 vCPUs (AMD EPYC).", "Together these used 39 vCPU-minutes."]}}